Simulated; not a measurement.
{"formula": "LuNiGe2", "space_group": "Cmcm", "property": "phonon-limited electrical resistivity", "method": {"name": "Harmonic phonons and their coupling to the electrons by linear response in r²SCAN, without spin–orbit coupling, and then the Boltzmann equation, whose result our own script scales to the converged plasma energy", "program": "dft", "known_error": "In our tests it gave 0.35 to 1.6 times the measured resistivities of 37 compounds, and typically 0.85 times."}, "notes": ["The mesh of phonons stands for a supercell 12 Å wide. The electrons' smearing of 0.4 eV, with which the phonons were calculated, can hide a weak charge-density wave. For the sums over the Fermi surface, the phonons and their coupling were interpolated onto a much denser mesh.", "The resistivity that is given without an axis is the inverse of the conductivity's mean over directions, the mean free path is a mean too, and the plasma energy a root mean square.", "In our tests on 20 superconductors, λ in r²SCAN was typically 1.5 times the value inferred from experiment.", "The remaining notes are on the crystal's structure and ground state.", "A real form can lie above another if it is made at high pressure or temperature. DFT can also misrank two forms, as r²SCAN puts rutile above anatase, and hcp Co above bcc."], "caution": "Some of these results are doubtful; see the notes after them.", "structure": {"cell": {"a": 3.949, "b": 16.888, "c": 4.057}, "sites": [["Lu", "4c", 0, 0.107, 0.25], ["Ni", "4c", 0, 0.3252, 0.25], ["Ge", "4c", 0, 0.459, 0.25], ["Ge", "4c", 0, 0.7482, 0.25]], "relaxed_in": "r²SCAN", "starting_structure": "a calculated one from the Materials Project"}, "values": {"resistivity_300K_microohm_cm": 26, "resistivity_by_axis_300K_microohm_cm": {"a": 21, "b": 47, "c": 22}, "resistivity_rise_300K_percent_per_K": 0.35, "resistivity_77K_microohm_cm": 5.0, "resistivity_of_8nm_wire_along_best_of_three_axes_300K_microohm_cm": 36, "current_weighted_mean_free_path_300K_nm": 6.1, "drude_lifetime_300K_fs": 8.3, "electronic_thermal_conductivity_by_wiedemann_franz_300K_W_per_m_K": 28, "plasma_energy_eV": 4.8, "plasma_energy_by_axis_eV": {"a": 5.3, "b": 3.7, "c": 5.2}, "root_mean_square_fermi_speed_1e6_m_per_s": 0.64, "states_of_both_spins_at_fermi_level_per_eV_per_atom": 0.36, "electron_phonon_coupling_lambda": 0.51, "transport_electron_phonon_coupling": 0.52, "phonon_energy_below_which_half_of_the_transport_coupling_lies_meV": 12, "phonon_energy_below_which_half_of_the_resistivity_at_77K_lies_meV": 10}, "ground_state": {"method": "r²SCAN", "program": "dft", "energy_above_hull_meV_per_atom": 27, "magnetic_order": "none"}, "notes_on_the_results": {"notes": ["In μΩ cm, the resistivity is 1207 times the transport coupling, λ_tr, over the square of the plasma energy in eV, times 0.97 for how fully 300 K excites the phonons, and times 0.98 for the rest: the current favours the states that scatter least, and the bands change within kT of the Fermi level. The rise with temperature and the value at 77 K are by Ziman's formula, which at 77 K lay 10 to 80% above the full Boltzmann equation in our tests.", "The wire is a square one along a, the best of three directions at right angles, whose walls scatter every electron diffusely. Wires in other directions may differ: in our two tests on cubic metals, they gave up to 7% more in NiAl, and about twice as much in ReO₃.", "The mean free path isn't scaled to the converged plasma energy, and its convergence with the mesh for the Fermi surface wasn't checked. With an eighth of the points on the mesh for the Fermi surface, the resistivity comes out 2% lower, and the wire's differs by 1%. The full mesh's density of states is within 3% of the converged one. The phonons' own mesh wasn't refined. The phonons were calculated directly at none of the wavevectors that would double the primitive cell, so an instability there could be missed.", "The remaining notes are on the crystal's structure and ground state.", "The crystal lies 27 meV per atom above another structure of this formula, a measured one (COD 4310640) in space group Immm."]}, "run_times": {"this_property": ["r²SCAN single point, 2 runs (8 atoms): 16 s (72 k-points) and 49 s (630 k-points) on 4 vCPUs (Intel Xeon).", "r²SCAN relaxation (8 atoms, 320 k-points, 6 steps): 19 s on 16 vCPUs (Intel Xeon).", "r²SCAN DFPT electron–phonon coupling with its ground state, Boltzmann resistivity and Eliashberg equations (8 atoms, 405 k-points, 15-point q-mesh, 7,680-point fine k- and q-mesh): 20 min on 60 vCPUs (Intel Xeon).", "Together these used 21 vCPU-hours."]}}